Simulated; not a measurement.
{"formula": "Ac2IrO6", "space_group": "P2_1/c", "property": "magnetic ground state among collinear orders", "method": {"name": "r²SCAN", "program": "dft", "known_error": "On insulators without a U in our tests, it told rightly whether a magnet has a net moment or is an antiferromagnet in 124 of 135, missed measured ordered moments by 0.4 μB on average, and gave an order to 9 of 22 that really have none."}, "notes": ["The moments are spins alone, and a site's is that within a sphere whose radius is about 0.4 of its atom's shortest bond. That holds only a third to three quarters of a 4d or 5d ion's spin.", "A label such as O1 counts that element's sites, in the structure's order.", "The values with spin–orbit coupling rest on a further run, with no atom moved and the spins started along c. All the others leave it out.", "With spin–orbit coupling a gap in r²SCAN is usually too narrow, so it needn't be nearer the real one than the gap without.", "The magnetic orders were compared without spin–orbit coupling, which is strong on Ir, and can change which is lowest."], "caution": "Some of these results are doubtful; see the notes after them.", "values": {"magnetic_order": "antiferromagnetic", "kind_of_order_is_decided_in_this_method": true, "net_moment_μB_per_formula_unit": 0.0, "site_moments_μB": {"Ir": [1.11, -1.11], "O1": [0.2, -0.2], "O2": [0.18, -0.18], "O3": [0.15, -0.15]}, "with_spin_orbit": {"sizes_of_spin_moments_μB": {"Ir": 1.06, "O": 0.17}}, "without_it_on_the_same_k_points": {"sizes_of_spin_moments_μB": {"Ir": 1.11, "O": 0.18}}, "list_of_orders": [{"order": "the ground state's order (spins opposed in none of the Ir–Ir pairs at 5.58 Å, all at 5.67 Å and none at 6.50 Å)", "energy_meV_per_magnetic_atom": -24}, {"order": "spins opposed in all of the Ir–Ir pairs at 5.58 Å, half at 5.67 Å and all at 6.50 Å", "energy_meV_per_magnetic_atom": -17.4}, {"order": "spins opposed in all of the Ir–Ir pairs at 5.58 Å, none at 5.67 Å and none at 6.50 Å", "energy_meV_per_magnetic_atom": -17.3}, {"order": "spins opposed in none of the Ir–Ir pairs at 5.58 Å, half at 5.67 Å and all at 6.50 Å", "energy_meV_per_magnetic_atom": -16.3}, {"order": "parallel spins", "energy_meV_per_magnetic_atom": 0}]}, "structure": {"cell": {"a": 5.575, "b": 6.498, "c": 9.283, "beta": 122.28}, "sites": [["Ac", "4e", 0.2792, 0.0904, 0.7446], ["Ir", "2a", 0, 0, 0], ["O", "4e", 0.1254, 0.0427, 0.235], ["O", "4e", 0.1975, 0.7376, 0.0596], ["O", "4e", 0.3353, 0.1456, 0.0416]], "relaxed_in": "r²SCAN", "starting_structure": "a calculated one from the Alexandria database"}, "ground_state": {"method": "r²SCAN", "program": "dft", "energy_above_hull_meV_per_atom": 0}, "notes_on_the_results": {"notes": ["By their coarse meshes of k-points, the list's energies can be several meV off.", "Spins are parallel out to 5.58 Å, and opposed in all of the Ir–Ir pairs at 5.67 Å and in all at 5.96 Å. The spins form alternating (001) layers, 3.9 Å apart.", "This is the lowest state found from nine collinear starts. The list's distances and energies, per Ir, are from rougher runs with fewer k-points, on the structure relaxed from parallel spins. With the full k-points, and relaxed only where that promised a gain, this state lies 24 meV per Ir below parallel spins. Relaxing this order promised next to no gain, so its structure is the one to which the parallel start relaxed. The list leaves out further states, from −13.4 up.", "Without a U, the gap in r²SCAN of a compound with moments on an open d shell can be several times too narrow."]}}